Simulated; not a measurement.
{"series": "Wet etching of [Ga(OH)₃–NH₂]⁻, with 3 further water molecules", "what_changes": "the etchant", "about": "These values are gathered from the members' own records, and the series may have further members that aren't given here. A pair of members is compared in the methods that have both. The methods disagree on it if two put it in opposite orders, each by more than any stated margin, and it's otherwise too close to tell if one is within that margin. Signs are counted likewise. A percentage is null where the mean size is within the margin. Agreement between methods doesn't show that they're right.", "quantities": [{"quantity": "the free-energy barrier at 25 °C, in kJ/mol, as the largest rise from the separate reactants, their complex or an intermediate", "methods_and_checks": ["Each cluster is a free molecule, whose name gives the bond that breaks after a dash, or as atoms 1 and 2 of its SMILES, and one step's rate isn't a film's etch rate. The functionals' values are def2-TZVPD single points by PySCF 2.15.1, in SMD water unless another continuum is named, on B3LYP-D4's structures, which a learned potential proposed, and with B3LYP-D4's vibrations. Any CCSD(T) is Psi4 1.11's DLPNO, with MP2's correction to the basis limit and ωB97M-V's solvation. The separate reactants are the cluster alone, and the etchant with its waters, each at 1 mol/L but for water, which is pure. Every method's barrier is along the path whose top is the lowest found by ωB97M-V, though it may start from a minimum beside that path, and every method's highest free energy is on that same path, which needn't be the lowest by the other methods. These calculations missed their check against measurements. ωB97M-V's barriers are 13 kJ/mol (17%) off on average for molecules in water, and order 49 of 53 clearly different pairs rightly, but its differences are about as far off as the measured ones are large. Against films' etch rates it's 27 kJ/mol (30%) off for Si, Ge and their compounds, and 44 (54%) too low for metals' oxides. It orders only 24 of 35 clear pairs of films rightly, and wrongly makes nitride faster than silica in dilute HF, and Ge slower than Si in H₂O₂.", "A metal starts with at most four neighbours here, fewer than it has in many solids, and so may react far more easily than its film. Its levels include its uptake of water, which is taken to be fast, so they aren't like for like with a nonmetal's. It can take up only the case's own few waters, which it shares with any second metal, so it may still have too few.", {"for": ["OH⁻", "H₃O⁺ (hydrolysis)"], "about": "Water's own path also runs in such a bath, so a barrier above water's doesn't mean that this etchant slows the step."}, {"for": ["HF with H₃O⁺", "HCl"], "about": "The etchant's parts start together, and the cost of bringing them together from a dilute bath is left out."}], "members": [{"member": "water", "note": "Hydrolysis.", "ωB97M-V": 5.0, "PBE0-D3(BJ)": 4.1, "r²SCAN-D4": 9.5, "LC-ωPBE-D3(BJ)": 4.5, "ωB97M-V in C-PCM": 0.0}, {"member": "OH⁻", "note": "Hydrolysis. Its record lists a doubt.", "ωB97M-V": 14.2, "PBE0-D3(BJ)": 19.6, "r²SCAN-D4": 9.1, "LC-ωPBE-D3(BJ)": 23.3, "ωB97M-V in C-PCM": 20.2}, {"member": "H₃O⁺ (hydrolysis)", "note": "Hydrolysis.", "ωB97M-V": 38.9, "PBE0-D3(BJ)": 41.8, "r²SCAN-D4": 36.5, "LC-ωPBE-D3(BJ)": 43.2, "ωB97M-V in C-PCM": 34.3}, {"member": "HF", "note": "Binding first.", "ωB97M-V": 18.2, "PBE0-D3(BJ)": 16.3, "r²SCAN-D4": 22.2, "LC-ωPBE-D3(BJ)": 18.3, "ωB97M-V in C-PCM": 11.4}, {"member": "F⁻", "note": "Binding first. Its record lists a doubt.", "ωB97M-V": 39.8, "PBE0-D3(BJ)": 52.6, "r²SCAN-D4": 31.2, "LC-ωPBE-D3(BJ)": 54.1, "CCSD(T)": 65.3, "ωB97M-V in C-PCM": 57.1}, {"member": "HF₂⁻", "note": "Binding first. Its record lists a doubt.", "ωB97M-V": 15.9, "PBE0-D3(BJ)": 17.5, "r²SCAN-D4": 20.1, "LC-ωPBE-D3(BJ)": 17.4, "ωB97M-V in C-PCM": 11.1}, {"member": "HF with H₃O⁺", "note": "Binding first. Its zero leaves out the coming together of HF and H₃O⁺ from a dilute bath, whose free energy is +21 kJ/mol by ωB97M-V at 1 mol/L, from three waters round each.", "ωB97M-V": 35.0, "PBE0-D3(BJ)": 39.5, "r²SCAN-D4": 33.8, "LC-ωPBE-D3(BJ)": 38.2, "ωB97M-V in C-PCM": 31.9}, {"member": "H₃PO₄", "note": "Binding first.", "ωB97M-V": 30.6, "PBE0-D3(BJ)": 34.9, "r²SCAN-D4": 28.8, "LC-ωPBE-D3(BJ)": 34.3, "ωB97M-V in C-PCM": 17.6}, {"member": "HCl", "note": "Binding first. Its zero leaves out the coming together of Cl⁻ and H₃O⁺ from a dilute bath, whose free energy is +22 kJ/mol by ωB97M-V at 1 mol/L, from three waters round each.", "ωB97M-V": 30.9, "PBE0-D3(BJ)": 36.9, "r²SCAN-D4": 31.2, "LC-ωPBE-D3(BJ)": 36.5, "ωB97M-V in C-PCM": 27.1}, {"member": "H₂O₂, keeping its O–O bond", "note": "Binding first.", "ωB97M-V": 30.9, "PBE0-D3(BJ)": 27.1, "r²SCAN-D4": 29.7, "LC-ωPBE-D3(BJ)": 29.2, "ωB97M-V in C-PCM": 35.1}], "agreement": {"margin": 4.0, "all methods": {"on_each_member's_sign": {"agree": 9, "disagree": 0, "too_close_to_tell": 1}, "on_each_pair's_order": {"agree": 27, "disagree": 5, "too_close_to_tell": 13}}, "PBE0-D3(BJ) against ωB97M-V": {"on_each_member's_sign": {"agree": 10, "disagree": 0}, "on_each_pair's_order": {"agree": 36, "disagree": 0, "too_close_to_tell": 9}, "mean_difference": 3.09, "mean_absolute_difference_as_percent_of_the_mean_size": 17.0, "mean_absolute_difference_in_changes_between_members_as_percent_of_their_mean_size": 39.7}, "r²SCAN-D4 against ωB97M-V": {"on_each_member's_sign": {"agree": 10, "disagree": 0}, "on_each_pair's_order": {"agree": 31, "disagree": 0, "too_close_to_tell": 14}, "mean_difference": -0.73, "mean_absolute_difference_as_percent_of_the_mean_size": 12.8, "mean_absolute_difference_in_changes_between_members_as_percent_of_their_mean_size": 35.7}, "LC-ωPBE-D3(BJ) against ωB97M-V": {"on_each_member's_sign": {"agree": 10, "disagree": 0}, "on_each_pair's_order": {"agree": 35, "disagree": 0, "too_close_to_tell": 10}, "mean_difference": 3.96, "mean_absolute_difference_as_percent_of_the_mean_size": 17.0, "mean_absolute_difference_in_changes_between_members_as_percent_of_their_mean_size": 39.9}, "ωB97M-V in C-PCM against ωB97M-V": {"on_each_member's_sign": {"agree": 9, "disagree": 0, "too_close_to_tell": 1}, "on_each_pair's_order": {"agree": 34, "disagree": 0, "too_close_to_tell": 11}, "mean_difference": -1.36, "mean_absolute_difference_as_percent_of_the_mean_size": 26.4, "mean_absolute_difference_in_changes_between_members_as_percent_of_their_mean_size": 66.8}}}, {"quantity": "the path's highest free energy above the separate reactants at 25 °C, in kJ/mol", "methods_and_checks": ["Each cluster is a free molecule, whose name gives the bond that breaks after a dash, or as atoms 1 and 2 of its SMILES, and one step's rate isn't a film's etch rate. The functionals' values are def2-TZVPD single points by PySCF 2.15.1, in SMD water unless another continuum is named, on B3LYP-D4's structures, which a learned potential proposed, and with B3LYP-D4's vibrations. Any CCSD(T) is Psi4 1.11's DLPNO, with MP2's correction to the basis limit and ωB97M-V's solvation. The separate reactants are the cluster alone, and the etchant with its waters, each at 1 mol/L but for water, which is pure. Every method's barrier is along the path whose top is the lowest found by ωB97M-V, though it may start from a minimum beside that path, and every method's highest free energy is on that same path, which needn't be the lowest by the other methods. These calculations missed their check against measurements. ωB97M-V's barriers are 13 kJ/mol (17%) off on average for molecules in water, and order 49 of 53 clearly different pairs rightly, but its differences are about as far off as the measured ones are large. Against films' etch rates it's 27 kJ/mol (30%) off for Si, Ge and their compounds, and 44 (54%) too low for metals' oxides. It orders only 24 of 35 clear pairs of films rightly, and wrongly makes nitride faster than silica in dilute HF, and Ge slower than Si in H₂O₂.", "A metal starts with at most four neighbours here, fewer than it has in many solids, and so may react far more easily than its film. Its levels include its uptake of water, which is taken to be fast, so they aren't like for like with a nonmetal's. It can take up only the case's own few waters, which it shares with any second metal, so it may still have too few.", {"for": ["OH⁻", "H₃O⁺ (hydrolysis)"], "about": "Water's own path also runs in such a bath, so a barrier above water's doesn't mean that this etchant slows the step."}, {"for": ["HF with H₃O⁺", "HCl"], "about": "The etchant's parts start together, and the cost of bringing them together from a dilute bath is left out."}], "members": [{"member": "water", "ωB97M-V": -28.1, "PBE0-D3(BJ)": -27.4, "r²SCAN-D4": -36.4, "LC-ωPBE-D3(BJ)": -25.3, "ωB97M-V in C-PCM": -31.3}, {"member": "OH⁻", "ωB97M-V": 14.2, "PBE0-D3(BJ)": 19.6, "r²SCAN-D4": 7.9, "LC-ωPBE-D3(BJ)": 23.3, "ωB97M-V in C-PCM": 20.2}, {"member": "H₃O⁺ (hydrolysis)", "ωB97M-V": -57.4, "PBE0-D3(BJ)": -60.1, "r²SCAN-D4": -64.9, "LC-ωPBE-D3(BJ)": -53.3, "ωB97M-V in C-PCM": -79.4}, {"member": "HF", "ωB97M-V": -49.6, "PBE0-D3(BJ)": -48.2, "r²SCAN-D4": -58.9, "LC-ωPBE-D3(BJ)": -48.9, "ωB97M-V in C-PCM": -49.2}, {"member": "F⁻", "ωB97M-V": 39.8, "PBE0-D3(BJ)": 52.6, "r²SCAN-D4": 28.6, "LC-ωPBE-D3(BJ)": 54.1, "CCSD(T)": 65.3, "ωB97M-V in C-PCM": 57.1}, {"member": "HF₂⁻", "ωB97M-V": -8.7, "PBE0-D3(BJ)": -10.9, "r²SCAN-D4": -22.6, "LC-ωPBE-D3(BJ)": -6.9, "ωB97M-V in C-PCM": -7.5}, {"member": "HF with H₃O⁺", "ωB97M-V": -105.0, "PBE0-D3(BJ)": -101.6, "r²SCAN-D4": -104.9, "LC-ωPBE-D3(BJ)": -99.1, "ωB97M-V in C-PCM": -124.4}, {"member": "H₃PO₄", "ωB97M-V": -70.5, "PBE0-D3(BJ)": -74.9, "r²SCAN-D4": -81.8, "LC-ωPBE-D3(BJ)": -70.1, "ωB97M-V in C-PCM": -80.6}, {"member": "HCl", "ωB97M-V": -75.1, "PBE0-D3(BJ)": -70.3, "r²SCAN-D4": -72.9, "LC-ωPBE-D3(BJ)": -70.4, "ωB97M-V in C-PCM": -91.2}, {"member": "H₂O₂, keeping its O–O bond", "ωB97M-V": -6.3, "PBE0-D3(BJ)": -11.8, "r²SCAN-D4": -24.3, "LC-ωPBE-D3(BJ)": -6.4, "ωB97M-V in C-PCM": -8.8}], "agreement": {"margin": 4.0, "all methods": {"on_each_member's_sign": {"agree": 10, "disagree": 0}, "on_each_pair's_order": {"agree": 42, "disagree": 1, "too_close_to_tell": 2}}, "PBE0-D3(BJ) against ωB97M-V": {"on_each_member's_sign": {"agree": 10, "disagree": 0}, "on_each_pair's_order": {"agree": 43, "disagree": 1, "too_close_to_tell": 1}, "mean_difference": 1.37, "mean_absolute_difference_as_percent_of_the_mean_size": 9.5, "mean_absolute_difference_in_changes_between_members_as_percent_of_their_mean_size": 11.9}, "r²SCAN-D4 against ωB97M-V": {"on_each_member's_sign": {"agree": 10, "disagree": 0}, "on_each_pair's_order": {"agree": 43, "disagree": 1, "too_close_to_tell": 1}, "mean_difference": -8.35, "mean_absolute_difference_as_percent_of_the_mean_size": 19.4, "mean_absolute_difference_in_changes_between_members_as_percent_of_their_mean_size": 13.1}, "LC-ωPBE-D3(BJ) against ωB97M-V": {"on_each_member's_sign": {"agree": 10, "disagree": 0}, "on_each_pair's_order": {"agree": 43, "disagree": 0, "too_close_to_tell": 2}, "mean_difference": 4.37, "mean_absolute_difference_as_percent_of_the_mean_size": 9.7, "mean_absolute_difference_in_changes_between_members_as_percent_of_their_mean_size": 9.4}, "ωB97M-V in C-PCM against ωB97M-V": {"on_each_member's_sign": {"agree": 10, "disagree": 0}, "on_each_pair's_order": {"agree": 43, "disagree": 0, "too_close_to_tell": 2}, "mean_difference": -4.84, "mean_absolute_difference_as_percent_of_the_mean_size": 21.6, "mean_absolute_difference_in_changes_between_members_as_percent_of_their_mean_size": 26.9}}}, {"quantity": "the free energy of the whole reaction with the neutral reagent, between separate molecules with no explicit water at 25 °C, in kJ/mol", "methods_and_checks": ["Each cluster is a free molecule, whose name gives the bond that breaks after a dash, or as atoms 1 and 2 of its SMILES, and one step's rate isn't a film's etch rate. The functionals' values are def2-TZVPD single points by PySCF 2.15.1, in SMD water unless another continuum is named, on B3LYP-D4's structures, which a learned potential proposed, and with B3LYP-D4's vibrations. Any CCSD(T) is Psi4 1.11's DLPNO, with MP2's correction to the basis limit and ωB97M-V's solvation. The separate reactants are the cluster alone, and the etchant with its waters, each at 1 mol/L but for water, which is pure.", "Against eight measured equilibria, ωB97M-V's net reactions are 28 kJ/mol (109%) too favourable for the four in which HF replaces a borate's OH, and 6 (47%) off on average for the rest.", {"for": ["HF"], "about": "Against the NBS tables (Wagman et al., J. Phys. Chem. Ref. Data 11, Suppl. 2, 1982), ωB97M-V in SMD hydrates a lone HF 14 kJ/mol (43%) too weakly, and a water 4 kJ/mol (16%) too strongly, which by itself makes the side with HF too high."}], "members": [{"member": "water", "ωB97M-V": -49.8, "PBE0-D3(BJ)": -48.8, "r²SCAN-D4": -52.5, "LC-ωPBE-D3(BJ)": -49.7, "CCSD(T)": -48.1, "ωB97M-V in C-PCM": -51.3}, {"member": "HF", "ωB97M-V": -102.2, "PBE0-D3(BJ)": -100.5, "r²SCAN-D4": -105.8, "LC-ωPBE-D3(BJ)": -103.4, "CCSD(T)": -97.7, "ωB97M-V in C-PCM": -107.1}, {"member": "H₃PO₄", "ωB97M-V": -103.8, "PBE0-D3(BJ)": -106.7, "r²SCAN-D4": -109.9, "LC-ωPBE-D3(BJ)": -105.7, "CCSD(T)": -102.4, "ωB97M-V in C-PCM": -117.5}, {"member": "HCl", "ωB97M-V": -127.0, "PBE0-D3(BJ)": -129.9, "r²SCAN-D4": -129.1, "LC-ωPBE-D3(BJ)": -125.5, "CCSD(T)": -124.0, "ωB97M-V in C-PCM": -132.0}, {"member": "H₂O₂, keeping its O–O bond", "ωB97M-V": -47.1, "PBE0-D3(BJ)": -44.6, "r²SCAN-D4": -51.4, "LC-ωPBE-D3(BJ)": -45.2, "CCSD(T)": -46.6, "ωB97M-V in C-PCM": -50.2}], "agreement": {"margin": 4.0, "all methods": {"on_each_member's_sign": {"agree": 5, "disagree": 0}, "on_each_pair's_order": {"agree": 8, "disagree": 0, "too_close_to_tell": 2}}, "PBE0-D3(BJ) against ωB97M-V": {"on_each_member's_sign": {"agree": 5, "disagree": 0}, "on_each_pair's_order": {"agree": 8, "disagree": 0, "too_close_to_tell": 2}, "mean_difference": -0.12, "mean_absolute_difference_as_percent_of_the_mean_size": 2.6, "mean_absolute_difference_in_changes_between_members_as_percent_of_their_mean_size": 7.2}, "r²SCAN-D4 against ωB97M-V": {"on_each_member's_sign": {"agree": 5, "disagree": 0}, "on_each_pair's_order": {"agree": 8, "disagree": 0, "too_close_to_tell": 2}, "mean_difference": -3.76, "mean_absolute_difference_as_percent_of_the_mean_size": 4.4, "mean_absolute_difference_in_changes_between_members_as_percent_of_their_mean_size": 4.5}, "LC-ωPBE-D3(BJ) against ωB97M-V": {"on_each_member's_sign": {"agree": 5, "disagree": 0}, "on_each_pair's_order": {"agree": 8, "disagree": 0, "too_close_to_tell": 2}, "mean_difference": 0.08, "mean_absolute_difference_as_percent_of_the_mean_size": 1.5, "mean_absolute_difference_in_changes_between_members_as_percent_of_their_mean_size": 4.8}, "CCSD(T) against ωB97M-V": {"on_each_member's_sign": {"agree": 5, "disagree": 0}, "on_each_pair's_order": {"agree": 8, "disagree": 0, "too_close_to_tell": 2}, "mean_difference": 2.22, "mean_absolute_difference_as_percent_of_the_mean_size": 2.6, "mean_absolute_difference_in_changes_between_members_as_percent_of_their_mean_size": 4.5}, "ωB97M-V in C-PCM against ωB97M-V": {"on_each_member's_sign": {"agree": 5, "disagree": 0}, "on_each_pair's_order": {"agree": 8, "disagree": 0, "too_close_to_tell": 2}, "mean_difference": -5.64, "mean_absolute_difference_as_percent_of_the_mean_size": 6.6, "mean_absolute_difference_in_changes_between_members_as_percent_of_their_mean_size": 12.3}}}]}